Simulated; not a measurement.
{"formula": "Ti8CuC4", "space_group": "C2/m", "property": "Bader charges", "method": {"name": "r²SCAN, with Bader's analysis of the density", "program": "our DFT code", "known_error": "In our tests on over 100 crystals, our DFT code's and VASP's mean charges of an element differed by 0.01 e in the median, and by about 0.3 e at most, in perchlorates, where our DFT code's match a calculation with all the electrons."}, "notes": ["Sites are numbered by element in the order of the structure's list, and are given only where an element's atoms differ by 0.05 e or more.", "A Bader charge is not an oxidation state: in a salt it's usually smaller, and in an alloy it also counts how the atoms share the space.", "Our own script averages the atoms' charges, and gives any maximum of the density on a bond between two like atoms of a non-metal or metalloid to those atoms.", "Electrons between the atoms, as in an electride, count as an atom's unless the density has a maximum there."], "values": {"mean_charges_e": {"Ti": 1.28, "Cu": -1.32, "C": -2.23}, "charges_of_unlike_sites_e": {"Ti1": 1.28, "Ti2": 1.36, "Ti3": 1.35, "Ti4": 1.13}, "mean_basin_volumes_Å3": {"Ti": 11.4, "Cu": 24.2, "C": 13.8}}, "structure": {"cell": {"a": 14.686, "b": 3.084, "c": 10.095, "beta": 131.61}, "sites": [["Ti", "4i", 0.0424, 0, 0.7286], ["Ti", "4i", 0.3031, 0, 0.9388], ["Ti", "4i", 0.3409, 0, 0.6667], ["Ti", "4i", 0.3614, 0, 0.4046], ["Cu", "2a", 0, 0, 0], ["C", "4i", 0.1489, 0, 0.4644], ["C", "4i", 0.3294, 0, 0.1692]], "relaxed_in": "r²SCAN", "starting_structure": "a calculated one from the Alexandria database"}, "ground_state": {"method": "r²SCAN", "program": "our DFT code", "energy_above_hull_meV_per_atom": 84, "magnetic_order": "none"}, "run_times": {"this_property": ["Our DFT code, r²SCAN single point with Bader charges (13 atoms, 540 k-points): 23 s on 16 vCPUs (AMD EPYC)."]}}